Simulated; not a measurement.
{"formula": "Cu2ZrTeS2", "space_group": "C2/m", "property": "effective masses", "method": {"name": "r²SCAN without spin–orbit coupling or phonons, as the bare bands' conductivity masses, averaged over each edge's carriers at 300 K", "program": "The DFT code and BoltzTraP2 26.3.1"}, "notes": ["A carrier's mass is the harmonic mean over directions.", "The distance to the next band is the least at one k-point, among the states within 0.1 eV of the edge.", "Spin–orbit coupling on its heavy atoms can change the masses markedly.", "Coordinates of k are in the reciprocal axes of the conventional cell.", "The remaining notes are on the crystal's structure and ground state.", "r²SCAN puts Cu's and Ag's filled d levels too high, so such a compound's gap is typically 0.6 to 1.1 eV too narrow, and can close."], "caution": "Some of these results are doubtful; see the notes after them.", "values": {"electron_mass_mₑ": 0.69, "electron_masses_by_direction_mₑ": {"along b": 0.33, "normal to the bc plane": 1.2, "along c": 2.1}, "electron_density_of_states_mass_mₑ": 0.9, "effective_density_of_conduction_states_at_300_K_per_cm3": 2.2e+19, "conduction_bottom_at": "zone-boundary point k = (0, 0, 0.5)", "distance_to_the_next_conduction_band_eV": 0.44, "hole_mass_mₑ": 0.28, "hole_masses_by_direction_mₑ": {"along b": 0.11, "at 5° from c": 0.57, "at 5° from the normal to the bc plane": 3.8}, "hole_density_of_states_mass_mₑ": 0.59, "effective_density_of_valence_states_at_300_K_per_cm3": 1.2e+19, "valence_top_at": "Γ", "distance_to_the_next_valence_band_eV": 0.58}, "structure": {"cell": {"a": 19.519, "b": 3.905, "c": 7.324, "beta": 102.48}, "sites": [["Cu", "4i", 0.0468, 0, 0.163], ["Cu", "4i", 0.2902, 0, 0.5782], ["Zr", "4i", 0.3624, 0, 0.9624], ["Te", "4i", 0.2528, 0, 0.2208], ["S", "4i", 0.0747, 0, 0.8597], ["S", "4i", 0.4104, 0, 0.6835]], "relaxed_in": "r²SCAN", "starting_structure": "a calculated one from the Open Quantum Materials Database"}, "ground_state": {"method": "r²SCAN", "program": "dft", "energy_above_hull_meV_per_atom": 52, "magnetic_order": "none"}, "notes_on_the_results": {"notes": ["The gap of these bands, 0.29 eV, is well under HSE06's with spin–orbit coupling, 0.64, so a light band's mass is probably too light."], "on_the_method": {"known_error": "These bands' gap is far from HSE06's, which our tests don't cover, and a light band's mass can then be off by a factor of two or more."}}, "run_times": {"this_property": ["r²SCAN single point with band energies, 6 runs (12 atoms, 96 k-points): from 17 s (bands at 64 k-points) to 30 s (bands at 320 k-points) on 16 vCPUs, summing to 2.2 min.", "BoltzTraP2, band interpolation and Boltzmann transport (12 atoms, 3 bands, 639 irreducible k-points): 26 s on 4 vCPUs (AMD EPYC).", "Together these used 38 vCPU-minutes."]}}